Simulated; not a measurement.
{"formula": "Ge5Si11", "space_group": "Cm", "property": "refractive index and optical absorption", "method": {"name": "r²SCAN by independent particles, moved to HSE06's gap, without excitons, local fields, phonons or spin–orbit coupling", "program": "dft", "known_error": "In our tests on 54 crystals with direct gaps over 1.2 eV, it missed the refractive index measured below the gap by 3% on average, while Abbe numbers were about a quarter too high, and absorption near the edge was often only half the measured."}, "notes": ["The onsets share the error of HSE06's gap. In our tests on 150 semiconductors to which it gave 1 to 4 eV, HSE06 missed the measured gap by 0.3 eV on average, and was up to about 1 eV too narrow in ionic ones.", "Coordinates of k are in the reciprocal axes of the conventional cell."], "caution": "Some of these results are doubtful; see the notes after them.", "structure": {"cell": {"a": 27.809, "b": 3.895, "c": 13.492, "beta": 113.83}, "sites": [["Ge", "2a", 0, 0, 0], ["Ge", "2a", 0.028, 0, 0.3565], ["Ge", "2a", 0.1241, 0, 0.4375], ["Ge", "2a", 0.4036, 0, 0.1725], ["Ge", "2a", 0.528, 0, 0.6073], ["Ge", "2a", 0.6534, 0, 0.0443], ["Ge", "2a", 0.7478, 0, 0.6263], ["Ge", "2a", 0.7795, 0, 0.4808], ["Ge", "2a", 0.8702, 0, 0.0582], ["Ge", "2a", 0.9038, 0, 0.9169], ["Si", "2a", 0.0295, 0, 0.8557], ["Si", "2a", 0.1222, 0, 0.9321], ["Si", "2a", 0.1537, 0, 0.7935], ["Si", "2a", 0.1549, 0, 0.2944], ["Si", "2a", 0.2475, 0, 0.3697], ["Si", "2a", 0.2467, 0, 0.8731], ["Si", "2a", 0.279, 0, 0.2312], ["Si", "2a", 0.2797, 0, 0.7366], ["Si", "2a", 0.372, 0, 0.3137], ["Si", "2a", 0.3721, 0, 0.8071], ["Si", "2a", 0.4039, 0, 0.6694], ["Si", "2a", 0.497, 0, 0.7498], ["Si", "2a", 0.4976, 0, 0.2463], ["Si", "2a", 0.5304, 0, 0.1109], ["Si", "2a", 0.623, 0, 0.1881], ["Si", "2a", 0.6228, 0, 0.6863], ["Si", "2a", 0.6539, 0, 0.5482], ["Si", "2a", 0.7482, 0, 0.1236], ["Si", "2a", 0.7762, 0, 0.9805], ["Si", "2a", 0.8741, 0, 0.5619], ["Si", "2a", 0.9033, 0, 0.4206], ["Si", "2a", 0.9959, 0, 0.4966]], "relaxed_in": "r²SCAN", "starting_structure": "a calculated one from the Open Quantum Materials Database"}, "values": {"refractive_index_at_long_wavelengths": 3.44, "electronic_permittivity": 11.9, "refractive_index_at_589_nm": 3.98, "refractive_index_at_589_nm_by_polarisation": {"along b": 3.97, "perpendicular to the ab plane": 3.97, "along a": 4.0}, "birefringence_at_long_wavelengths": 0.013, "birefringence_at_589_nm": 0.031, "abbe_number": null, "onset_of_direct_absorption_at_1_per_μm_eV": 2.41, "onset_above_band_gap_eV": 1.36, "onset_of_direct_absorption_at_10_per_μm_eV": 2.89, "direct_absorption_at_589_nm_per_μm": 0.34, "efficiency_of_an_ideal_solar_cell_0.5_μm_thick_by_direct_absorption_percent": 7.7}, "ground_state": {"method": "r²SCAN", "program": "dft", "energy_above_hull_meV_per_atom": 7, "magnetic_order": "none"}, "notes_on_the_results": {"notes": ["Every transition is moved up by 0.33 eV, which makes the least direct gap 1.12 eV, as in HSE06. The band gap in HSE06 is 1.05 eV, and without phonons nothing is absorbed between the two.", "The transition across r²SCAN's least direct gap, at a point near k = (0.75, 0, −0.25), is forbidden or nearly so: its Kane energy 2|p|²/m is under 0.01 eV. The first transition at that point whose mean Kane energy is 1 eV or more lies 1.76 eV higher.", "Direct absorption that is under 1 per μm, but can still matter in a thick piece, begins at the least direct gap of 1.12 eV.", "Some polarisation reaches 1 per μm at 2.36 eV, and at 2.50 eV all of them do, a spread of 0.14 eV. The first polarisation lies at 6° from a and the last nearly perpendicular to the ab plane, 90° apart.", "Up to 8 eV, the mean ε₂, smoothed, has a peak of 42 at 4.4 eV.", "Light of 589 nm lies above the direct gap, so the index there is the real part of a complex one, which we haven't tested and which can change fast with the wavelength. The mean index rises by 0.5779 from 656 to 486 nm, for an Abbe number of 5.2, which doesn't count, since the crystal absorbs at or near those wavelengths.", "Sunlight (AM1.5G) offers 45.8 mA/cm² above the band gap of 1.05 eV, of which a film 500 nm thick on a mirror, with no reflection at its front, absorbs 11.6 by direct transitions. With only the radiative loss of a perfect absorber with that gap, a film's efficiency would be 7.7%.", "The remaining notes are on the crystal's structure and ground state.", "At its size, the gap in r²SCAN is typically 20 to 40% too narrow, by our tests, and can be under half the real one."]}, "run_times": {"this_property": ["HSE06 single point with band energies (32 atoms, 20 k-points, bands at 5 k-points): 72 s on 32 vCPUs (AMD EPYC).", "r²SCAN single point with independent-particle optics, 2 runs (32 atoms, 48 k-points): 46 s (1 k-point for the optics, 45 empty bands) and 39 min (127 empty bands) on 16 vCPUs (AMD EPYC).", "Together these used 11 vCPU-hours."]}}